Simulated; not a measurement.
{"formula": "Li3LaP2", "space_group": "P-3m1", "property": "relaxed structure and formation energy", "method": {"name": "r²SCAN", "program": "dft", "known_error": "On compounds other than oxides and halides in our tests, it missed measured formation enthalpies by 0.06 eV per atom and volumes by 1.6% on average. Its competing phases and elements may have used any of our builds. Put on one zero, their energies agreed within 0.13 meV per atom in nine of ten, but about one magnetic run in fifty ended in another state."}, "notes": ["A learned potential took the relaxation's first steps, and DFT finished it. No distortion of lower symmetry was looked for, except any that an order of spins or orbitals brings, so the crystal may be unstable against one.", "The hull is built from a list of measured and predicted phases of these elements, in the same method. Most of those were relaxed by a learned potential and then loosely by DFT, which in a few left the potential's cell as it was.", "A label such as Li1 counts that element's sites, in the structure's order.", "Our list of phases has no other structure of this formula, so none was compared.", "The relaxed crystal is itself among the listed phases, one from the Materials Project."], "values": {"formation_energy_eV_per_atom": -1.157, "energy_above_hull_meV_per_atom": 0, "cohesive_energy_eV_per_atom": 3.73, "band_gap_eV": 0.88, "gap_is_direct": false, "least_direct_gap_eV": 1.22, "density_g_per_cm3": 3.43, "volume_Å3_per_atom": 17.89, "magnetic_order": "none", "dimensions_of_bonding": 3, "is_polar": false, "nearest_neighbours_Å": {"Li–P": 2.54, "Li–Li": 2.62, "La–P": 3.04}, "neighbours": {"Li1": "6 Li at 2.62 Å, 6 P at 2.95 Å and 2 La at 3.45 Å", "Li2": "4 P (3 at 2.54 and 1 at 2.59 Å), 3 Li at 2.62 Å and 3 La at 3.50 Å [LiP₄ tetrahedron, angles 106 to 113°; 3 more Li at 3.09 Å]", "La": "6 P at 3.04 Å and 8 Li (2 at 3.45 and 6 at 3.50 Å) [LaP₆ octahedron]", "P": "7 Li (3 at 2.54, 1 at 2.59 and 3 at 2.95 Å) and 3 La at 3.04 Å"}, "lowest_mixture_of_other_formulas": [{"formula": "Li3P", "space_group": "P6_3/mmc", "share_of_atoms": 0.667, "formation_energy_eV_per_atom": -0.799, "structure_is_from": "the Materials Project"}, {"formula": "LaP", "space_group": "Fm-3m", "share_of_atoms": 0.333, "formation_energy_eV_per_atom": -1.823, "structure_is_from": "the Materials Project"}], "energy_above_that_mixture_meV_per_atom": -17}, "structure": {"cell": {"a": 4.238, "c": 6.899}, "sites": [["Li", "1a", 0, 0, 0], ["Li", "2d", "1/3", "2/3", 0.1373], ["La", "1b", 0, 0, 0.5], ["P", "2d", "1/3", "2/3", 0.7624]], "relaxed_in": "r²SCAN", "before_relaxation": {"source": "a calculated one from the Materials Project", "space_group": "P-3m1", "cell": {"a": 4.228, "c": 6.883}, "sites": [["Li", "1a", 0, 0, 0], ["Li", "2d", "1/3", "2/3", 0.1379], ["La", "1b", 0, 0, 0.5], ["P", "2d", "1/3", "2/3", 0.7627]]}}, "notes_on_the_results": {"notes": ["Through its 6 P, Li1 shares faces with 6 Li and 2 La, edges with 6 Li, and corners with 6 Li (Li–P–Li 130°) and 12 La. Through its 4 P, Li2 shares faces with 3 Li, edges with 3 Li and 3 La, and corners with 9 Li (Li–P–Li 113 to 130°) and 6 La. Through its 6 P, La shares faces with 2 Li, edges with 6 Li and 6 La, and corners with 24 Li.", "The formation energy is relative to bcc Li, double hcp La and black P (measured enthalpies usually start from red P or else from white P, which lies higher).", "No moments survive from a start with parallel spins.", "The band gap is indirect, from Γ to L. The least direct gap lies at L.", "At its size, the gap in r²SCAN is typically 20 to 40% too narrow, by our tests, and can be under half the real one."]}, "run_times": {"relaxation_and_ground_state": ["The learned potential PET-MAD, first guess at the structure, which DFT may not use (6 atoms): 10 s on 4 vCPUs (AMD EPYC).", "r²SCAN single point, 2 runs (6 atoms): 5 s (450 k-points) and 6 s (108 k-points, spin-polarised) on 4 vCPUs.", "r²SCAN relaxation (6 atoms, 108 k-points, 5 steps): 9 s on 4 vCPUs (Intel Xeon Platinum 8175M).", "r²SCAN single point with band energies, 3 runs (6 atoms, 108 k-points): from 5 s (bands at 70 k-points) to 9 s (bands at 8 k-points) on 4 vCPUs, summing to 19 s.", "Together these used 3.3 vCPU-minutes."]}}